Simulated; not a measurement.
{"film": "amorphous In–Ga–Zn oxide (In:Ga:Zn = 2:3:1)", "defect": "one added H", "series": "Added H atoms in amorphous In–Ga–Zn oxide (In:Ga:Zn = 2:3:1), from site to site", "method": "Plane-wave PAW DFT in our DFT code, at the one k-point (¼, ¼, ¼) and at the film's own fixed lattice. r²SCAN found the structures, with the middle of a smooth cutoff at 330 eV in the searches and then at 540 eV. HSE06, DD-PBE0 and HISS are single points at those structures, at 510 eV. DD-PBE0 has 1/ε∞ = 0.282 of exact exchange, by the film's calculated ε∞, and HISS is a double range-separated hybrid. An even number of electrons was relaxed without spin, and then tested for a lower magnetic state in r²SCAN, but in the hybrids only at saddles with a narrow gap. \"HSE06, relaxed\" is no single point, but has each structure converged again in HSE06. At each charge DFT relaxed starting structures about the site, and for a full shell that stayed there a learned potential proposed more. The lowest form at the site was taken, which needn't be the lowest in the cell. Where hops were searched, it then settled, step by step, into any lower minimum that it reaches with its electrons kept, either over less than 0.2 eV or, if that minimum is no hop away, by a way no higher than its lowest hop. Values are for the settled form unless they say otherwise. H was searched throughout one sphere, of radius 3.5 Å about an O, so its forms lie at different places. At +1 it's a hydroxyl. At −1 it was searched as H⁻ on metal, and separately as a hydroxyl beside two electrons that metals trap within 4.2 Å of the H, and a level takes the lower of those in each method unless it says otherwise. That second search mostly began by drawing two metals together as the O between them made way. It had no learned potential, hops or settling, so how fast its form arises is unknown, and charge 0 wasn't started from it. A formation energy has the Fermi level at the conduction edge, counts O from ½O₂ and H from ½H₂ at rest, and has Kumagai and Oba's correction for a charge's images. A level (q/q′) is the Fermi level at which those charges tie. Levels are counted from the same method's conduction edge in the perfect cell, with its atoms at rest, so a negative one is in the gap and a positive one in the band. That edge is at Γ, from a 2×2×2 mesh. Electrons that spread over more than a quarter of the atoms are the band's, and give no value. Atoms' shares and charges, lengths and harmonic wavenumbers are r²SCAN's. A free energy adds the ideal gas and three modes for each atom that comes or goes, and no other change in the film's vibrations or edges. To see whether the glass itself had relaxed, each full shell's form was undone, with any missing O put back in the best of up to 25 holes. A form one hop away wasn't, and may include such a gain. It's the end of one of the lowest few hops, and others may end lower. In, Ga and Zn count as bonded to O within 2.65, 2.35 and 2.5 Å, and to H within 2.45, 2.2 and 2.25. A bond to O is broken or made if it passes that by 0.15 Å on both sides. Coordinates are in Å from the O, the vacant site, the H or the middle of two H.", "film's_making": "The film is modelled by 8 cubic, periodic and stoichiometric cells of 174 atoms, with no surface and no hydrogen of their own. A learned potential cooled each from a melt, at 10 K/ps from 1,900 to 700 K, at no pressure. r²SCAN relaxed the cells to zero pressure, though a cube keeps a shear stress of about 1 GPa, and aged them: it put a vacancy (neutral, and +2) or a proton at each O, or a hydride beside each metal atom, relaxed, undid that and relaxed again, and kept any form that was over 0.04 eV lower with no O–O or metal–metal bond. A wider search can still find lower ones. A sputtered or ALD film isn't made so, and its structure may differ.", "known_errors": "At 34 sites r²SCAN's search was repeated with twice the effort and another seed. Of their 60 forms, 49 kept their energy within 0.05 eV. Seven came out lower, by up to 0.4 eV (about 30% of r²SCAN's gap), and four higher, by up to 0.75. Forms in five compositions were relaxed again in cells eight times as large, in r²SCAN at the lower cutoff and with no new search. Some bare vacancies then gave their electrons to the band, and fell by 0.4 to 1.5 eV (30% of r²SCAN's gap or more), so the small cell can hold forms that a film wouldn't. They were all three neutral ones whose filled level lay within 0.3 eV of the conduction edge, three of 13 from there to 0.7, and seven of nine at +1 within 0.6, but none of 13 deeper forms. With electrons kept at the defect, 39 levels moved by 0.05 eV (root mean square; 4% of that gap), and 81 formation energies by 0.06, but 20 others, in which more than five atoms move over 0.5 Å, by 0.18 (15%). At the same structures, 16 r²SCAN levels differed in VASP by 0.04 eV, and 40 formation energies by 0.07 (root mean squares; 3 and 5% of the gap). From each method's conduction edge, 29 levels lay on average 0.57 eV higher in r²SCAN than in the RPA with G₀W₀'s edge, and 0.40 higher in HSE06 (19 and 14% of G₀W₀'s gap). DD-PBE0's and HISS's differed from the RPA's by 2 and 5% of it (root mean squares), though their gaps are 17% wider. Those tests were made before the hydroxyl was searched at −1. With about twice the starts its energy stayed within 0.05 eV at 17 of 24 sites, fell at six, by up to 0.3 eV (about 25% of r²SCAN's gap), and rose at one, by 0.4. A site then also starts from the whole cell's other minima, which lowered about one in eight, by a median of 0.3 eV and up to 1.2. Others may be missed by as much. In cells eight times as large, 20 forms with two electrons trapped beside one H were relaxed again too. Five of the nine whose filled level lay over r²SCAN's conduction edge or within 0.3 eV of it gave them to the band, but none of 11 deeper ones. With their electrons kept, their levels moved by 0.05 eV (root mean square; 3% of r²SCAN's gap). With the hydroxyl, 13 r²SCAN levels differed in VASP by 0.02 eV (2% of the gap), and 11 lay on average 0.57 eV over the RPA's, HSE06's 0.36 over, DD-PBE0's 0.04 under and HISS's 0.06 over (19, 12, 1 and 2% of G₀W₀'s gap). The correction for images puts its whole charge at the H, which by a model of two point charges lowers its level by about 0.02 eV.", "lab_check": "We found no measured thermodynamic level or formation energy of this defect in an amorphous film, so those and their trends with composition are unchecked. r²SCAN and HSE06 make H a shallow donor in crystalline ZnO, In₂O₃ and β-Ga₂O₃, as H or muonium is observed to be, while DD-PBE0 and HISS put its (+1/−1) level 0.3 eV under β-Ga₂O₃'s conduction edge. In dense amorphous InGaZnO₄ each method makes the lowest H⁺ stabler than the lowest H⁻ up to the conduction edge, in all eight cells, and in HSE06 no neutral atom was stable at any of 58 sites, as measured carriers and muons imply. A hydroxyl beside two trapped electrons, which was searched after that check, is stabler than the cell's lowest H⁺ at the edge in one of them in DD-PBE0 and HISS, and in none in r²SCAN or HSE06. With no bar set, H⁻'s filled level there (at the 50 or so sites where it stood out from the valence band) was on average 27% shallower in HSE06 than a measured state that grows with H but may be OH's, and 3 to 6% deeper in HISS and DD-PBE0. Five of hydrogen's harmonic wavenumbers in crystalline ZnO and In₂O₃ were 5.3% from measured ones in r²SCAN (root mean square, with the stretches' anharmonicity taken out), which just misses our bar of 5%. HSE06's gap of amorphous InGaZnO₄ is 21% under measured ones, and DD-PBE0's and HISS's are 8 to 9% over.", "cell": {"atoms": "In24 Ga36 Zn12 O102", "side_Å": 12.95, "film's_density_g/cm³": 5.81}, "site": "cell 5, site 133, an O that was chosen at random, apart from its cell's others", "cell's_gap_eV": {"r²SCAN": 1.56, "HSE06": 2.67, "DD-PBE0": 3.69, "HISS": 3.62, "HSE06, relaxed": 2.74}, "calculated_static_permittivity_in_the_correction": 12.9, "charges": [{"charge": "+1", "starting_structures": "52, of which 8 went to another place or bonding", "hydrogen_is": "a hydroxyl", "hydrogen": [{"nearest_O_Å": 0.982, "next_O_Å": 1.8, "between_those_O_Å": 2.76, "nearest_O's_metals": "Ga at 1.91 Å (4 O), In at 2.25 Å (5 O), Zn at 2.45 Å (5 O)", "Bader_charge_e": 0.61}], "from_the_chosen_site_Å": 1.06, "film's_change": {"furthest_move": "In by 0.51 Å", "move_over_0.5_Å": "1 In", "bonds_broken": "1 In–O", "bonds_made": "1 In–O"}, "atoms_within_3.5_Å_xyz": "H 0.00 0.00 0.00; O 0.72 0.22 0.63; O -1.55 -0.17 -0.91; Ga 2.45 0.15 -0.17; In -2.45 0.38 0.96; O -1.52 -1.19 1.94; In 1.22 -1.31 2.22; O 0.60 -2.73 0.79; O -1.52 2.23 1.42; Zn 0.33 1.89 2.38; O -0.28 2.75 -1.33; Ga -1.82 -1.84 -1.70; In -1.68 1.47 -2.26; O 2.69 -1.39 -1.20; O 2.67 1.50 -1.33", "H's_wavenumbers_cm⁻¹": [3368, 1102, 818], "formation_energy_eV": {"r²SCAN": -1.31, "HSE06": -1.09, "DD-PBE0": -0.66, "HISS": -0.67, "HSE06, relaxed": -1.06}, "of_which_the_images'_correction_in_r²SCAN_eV": 0.11, "to_add_for_a_free_energy_eV": {"for its H, against 0.05 bar of H₂": {"100 °C": 0.45, "250 °C": 0.57}}}, {"charge": "0", "searched_without": "any start from the hydroxyl beside trapped electrons, which with one electron may be a form too, and the lowest", "starting_structures": "2, of which 2 gave electrons to the conduction band", "no_form": "r²SCAN found none here, and the hybrids weren't tried."}, {"charge": "−1", "searched_as": "H⁻ on metal", "starting_structures": "45, of which 9 went to another place or bonding and 13 gave electrons to the conduction band", "hydrogen_is": "H on metal", "hydrogen": [{"nearest_O_Å": 2.59, "its_metals": "Ga at 1.63 Å (3 O), In at 1.96 Å (4 O)", "Bader_charge_e": -0.45}], "from_the_chosen_site_Å": 2.25, "film's_change": {"furthest_move": "O by 1.04 Å", "move_over_0.5_Å": "1 O", "bonds_broken": "1 In–O and 1 Ga–O", "bonds_made": "1 Ga–O"}, "atoms_within_3.5_Å_xyz": "H 0.00 0.00 0.00; Ga 0.68 1.11 0.98; In 0.44 -1.91 0.12; O 2.32 -1.11 -0.31; O -0.82 1.17 2.18; O 1.42 2.23 -0.22; O -2.61 0.63 -0.10; O -1.25 -2.11 -1.15; O -0.50 -1.88 2.01; O 1.81 0.45 2.32; Zn 2.38 -0.03 -1.83; Ga -2.81 -1.06 -0.78; O 0.80 -0.20 -3.05; In 0.12 -0.45 3.44", "H's_wavenumbers_cm⁻¹": [1715, 1017, 749], "highest_filled_Kohn–Sham_level_with_over_8%_on_H,_where_near_or_over_the_valence_edge_eV": {"r²SCAN": -1.27, "HSE06": -2.27, "DD-PBE0": -3.26, "HISS": -3.15, "HSE06, relaxed": -2.3}, "formation_energy_eV": {"r²SCAN": 1.53, "HSE06": 1.37, "DD-PBE0": 0.93, "HISS": 0.94, "HSE06, relaxed": 1.35}, "of_which_the_images'_correction_in_r²SCAN_eV": 0.09, "to_add_for_a_free_energy_eV": {"for its H, against 0.05 bar of H₂": {"100 °C": 0.33, "250 °C": 0.46}}}, {"charge": "−1", "searched_as": "a hydroxyl beside two trapped electrons", "starting_structures": "98, of which 56 gave electrons to the conduction band, 2 trapped their charge elsewhere in the film and 2 went to another place or bonding, but the structure given came from a search of the whole cell, whose runs are in that one's record", "hydrogen_is": "a hydroxyl", "hydrogen": [{"nearest_O_Å": 0.977, "next_O_Å": 2.03, "between_those_O_Å": 2.96, "nearest_O's_metals": "In at 2.11 Å (5 O), In at 2.46 Å (6 O), In at 2.51 Å (5 O)", "Bader_charge_e": 0.6}], "trapped_electrons": {"of_the_highest_filled_level": "Ga with 3 O has 28% (and gains 0.86 e), Zn with 3 O has 18% (and gains 0.33 e)", "closest_of_those_metals": "Ga–Zn at 2.32 Å, against 3.50 in the perfect film"}, "from_the_chosen_site_Å": 3.3, "film's_change": {"furthest_move": "Ga by 1.92 Å", "move_over_0.5_Å": "3 Ga, 1 Zn and 9 O", "bonds_broken": "3 In–O, 5 Ga–O and 5 Zn–O", "bonds_made": "2 In–O, 3 Ga–O and 2 Zn–O"}, "atoms_within_3.5_Å_xyz": "H 0.00 0.00 0.00; O 0.33 -0.04 -0.92; O -0.48 0.77 1.82; In -0.59 1.44 -2.11; O 1.94 -1.48 1.14; O -0.21 -2.80 -0.02; Ga -1.26 -0.98 2.36; In 2.75 -0.43 -0.66; O -1.93 2.22 -0.27; Ga -2.15 1.48 1.39; In 0.31 -2.32 -1.97; O -2.80 -0.28 1.38", "H's_wavenumbers_cm⁻¹": [3524, 998, 726], "trapped_electrons'_Kohn–Sham_level_eV": {"r²SCAN": -0.46, "HSE06": -1.07, "DD-PBE0": -1.98, "HISS": -1.64, "HSE06, relaxed": -1.14}, "formation_energy_eV": {"r²SCAN": 0.78, "HSE06": 0.55, "DD-PBE0": 0.13, "HISS": 0.17, "HSE06, relaxed": 0.52}, "of_which_the_images'_correction_in_r²SCAN_eV": 0.07}], "level_(+1/−1)_from_the_conduction_edge_eV": {"r²SCAN": 1.04, "HSE06": 0.82, "DD-PBE0": 0.39, "HISS": 0.42, "HSE06, relaxed": 0.79}, "that_level_with_each_form_at_−1_eV": {"searched as H⁻ on metal": {"r²SCAN": 1.42, "HSE06": 1.23, "DD-PBE0": 0.79, "HISS": 0.81, "HSE06, relaxed": 1.2}, "searched as a hydroxyl beside two trapped electrons": {"r²SCAN": 1.04, "HSE06": 0.82, "DD-PBE0": 0.39, "HISS": 0.42, "HSE06, relaxed": 0.79}}, "stable_charge_at_the_conduction_edge,_before_any_hop": {"r²SCAN": "+1", "HSE06": "+1", "DD-PBE0": "+1", "HISS": "+1", "HSE06, relaxed": "+1"}, "those_methods_agree_on_it": true, "notes": ["In the first form at −1, the film doesn't go back once the defect is undone, but in r²SCAN stays 0.42 eV over where it began.", "In the second form at −1, the film doesn't go back once the defect is undone, but in r²SCAN stays 1.50 eV over where it began."], "note_on_the_runs": "A run of rough relaxations has up to four, with the time of all and the steps of the longest.", "run_times": ["rough r²SCAN relaxations of a search, in our DFT code, 58 runs (174 to 175 atoms): 76 to 2,836 s each on 4 vCPUs (AMD EPYC, Intel Xeon).", "relaxations with a learned potential, and not DFT, 2 runs (175 atoms): 6 s each on one shared H100.", "r²SCAN relaxation and single point, in our DFT code, 5 runs (174 to 175 atoms): 171 to 610 s each on 8 vCPUs (AMD EPYC, Intel Xeon).", "single points in HSE06, DD-PBE0, HISS, with the search for lower states, in our DFT code, 3 runs (175 atoms): 44 to 55 s each on one H100.", "HSE06 relaxation and single point, in our DFT code, 3 runs (175 atoms): 28 to 32 s each on one H100.", "r²SCAN force constants by finite differences, in our DFT code, 3 runs (175 atoms): 271 to 570 s each on 8 vCPUs (AMD EPYC, Intel Xeon).", "the molecule H₂ in each method, in our DFT code (2 atoms): 59 s on one H200.", "single points in HSE06, DD-PBE0, HISS, with the search for lower states, in our DFT code (174 atoms): 2,368 s on 16 vCPUs (Intel Xeon).", "HSE06 relaxation and single point, in our DFT code (174 atoms): 868 s on 16 vCPUs (Intel Xeon).", "single points in r²SCAN, HSE06, DD-PBE0, HISS, with the search for lower states, in our DFT code (174 atoms): 2,927 s on 32 vCPUs (AMD EPYC).", "single points in HSE06, with the search for lower states, in our DFT code (174 atoms): 46 s on one H100."]}